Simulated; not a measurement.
{"formula": "CsGaAl2Cl8", "space_group": "R-3", "property": "band gap", "method": {"name": "HSE06, without phonons or spin–orbit coupling, but for the values that name the coupling", "program": "dft"}, "notes": ["HSE06's band edges were sought on its k-mesh, at points where the ground state's bands lie at or near their edges, and where its own levels pointed to a narrower gap. So a place that symmetry doesn't fix is usually taken from those bands, and is only rough.", "Coordinates of k are in the reciprocal axes of the conventional cell."], "values": {"band_gap_eV": 5.42, "gap_type": "indirect, but nearly direct", "valence_top_at": "near k = (0, 0.14, 1.5)", "conduction_bottom_at": "zone-boundary point k = (0, 0, 1.5)", "least_direct_gap_eV": 5.43, "least_direct_gap_at": "zone-boundary point k = (0, 0, 1.5)", "band_gap_with_spin_orbit_eV": 5.41}, "structure": {"cell": {"a": 6.564, "c": 27.837}, "sites": [["Cs", "3a", 0, 0, 0], ["Ga", "3b", 0, 0, 0.5], ["Al", "6c", 0, 0, 0.2534], ["Cl", "6c", 0, 0, 0.3305], ["Cl", "18f", 0.0053, 0.3799, 0.4384]], "relaxed_in": "r²SCAN+rVV10", "starting_structure": "a calculated one from the Alexandria database"}, "ground_state": {"method": "r²SCAN+rVV10", "program": "dft", "energy_above_hull_meV_per_atom": 22, "band_gap_eV": 4.78, "magnetic_order": "none"}, "notes_on_the_results": {"notes": ["At their nearest, the two edges' k-points lie 0.16 Å⁻¹ apart.", "The gap with spin–orbit coupling is HSE06's, less the 0.01 eV that the coupling takes from the gap in r²SCAN on this structure."], "on_the_method": {"known_error": "In our tests on ten ionic halides to which it gave 4 to 6 eV, HSE06 was 1.1 to 2.6 eV narrower than the measured band gap."}}, "run_times": {"this_property": ["HSE06 single point with band energies (12 atoms, 25 k-points, bands at 5 k-points): 13 s on 16 vCPUs (AMD EPYC).", "r²SCAN single point (12 atoms, 32 k-points): 7 s on 4 vCPUs (Intel Xeon).", "r²SCAN single point (12 atoms, 196 k-points): 12 s on 16 vCPUs (Intel Xeon).", "r²SCAN single point with band energies (12 atoms, 32 k-points, bands at 51 k-points): 11 s on 16 vCPUs (Intel Xeon).", "r²SCAN single point with band energies (12 atoms, 32 k-points, bands at 18 k-points): 9 s on 4 vCPUs (Intel Xeon).", "r²SCAN+SOC single point with band energies (12 atoms, 32 k-points, with a search for the band edges over many further k-points): 13 s on 16 vCPUs (Intel Xeon).", "Together these used 14 vCPU-minutes.", "Of these, the runs added for a study of the band edges with spin–orbit coupling (methods run: r²SCAN, r²SCAN+SOC) used 11 vCPU-minutes.", "A calculation may also rest on runs that weren't added for it."]}}